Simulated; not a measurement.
{"reaction": "InBr3(NCMe) → InBr3 + MeCN", "what": "Loss of NCMe from (acetonitrile)tribromoindium as a neutral molecule, in the gas", "ligands": {"NCMe": "acetonitrile"}, "about": "Each species is calculated as one uncharged molecule in vacuum, in its lowest form found, whatever its form in a real solid, liquid or vapour. Molecules are chosen to fill series, and some have never been made.", "series": ["Loss of NCMe from MBr3(NCMe) as a neutral molecule, in the gas", "Loss of L from InBr3L as a neutral molecule, in the gas", "Loss of NCMe from In(NCMe)Z3 as a neutral molecule, in the gas"], "method": {"program": "The DFT code, in Gaussian basis sets, with all electrons and scalar relativity (X2C).", "structures": "Shapes, conformers and spins were searched with the learned potential OrbMol-v2. The lowest few of each spin were then relaxed in PBE0-D3(BJ), which also gave the harmonic vibrations. That used x2c-TZVPPall on C and H, and the energies' basis on other atoms.", "energies": "Single points on those structures, each with a search for lower electronic states, in x2c-TZVPPall (quadruple zeta from K on) with added diffuse functions, and with no counterpoise correction. Open shells are unrestricted, and so is a singlet where that lowers it. Each species has the spin that is lowest in ωB97M-V, which is the main method. ωB97M(2) is a double hybrid.", "CCSD(T)": "On restricted Hartree–Fock orbitals, in x2c-TZVPPall, plus MP2's change on going to x2c-QZVPPall with added diffuse functions. Hf to Hg instead have cc-pwCVTZ-PP and cc-pwCVQZ-PP, with core potentials. The valence is correlated, with any shells just under it, and the rest is frozen. It isn't extrapolated to a complete basis.", "thermal_terms": "An ideal gas at 1 bar, of rigid rotors with PBE0-D3(BJ)'s unscaled harmonic vibrations. The entropy of modes under about 100 cm⁻¹ is damped by Grimme's formula. Only one conformer counts, so entropies and free energies of floppy molecules are rough. All the methods share these terms, and the spin–orbit shift.", "charges_and_bond_orders": "Intrinsic charges and spin populations come from the DFT code's own form of intrinsic atomic orbitals, and bond orders are Wiberg–Mayer indices in similar orbitals.", "spin_orbit_coupling": "Its shift is that of self-consistent two-component PBE0, in a triple-zeta basis with spin–orbit core potentials on heavy atoms. A light degenerate radical has its first-order lowering instead, and a free F, Cl or Br atom has its hydride's shift plus that lowering (an atom's from the DFT code's built-in PBE atom)."}, "check_against_measurements": "On 25 measured binding enthalpies of neutral ligands (mostly CO on transition metals, and amines and ethers on group 13), ωB97M-V is off by a mean of 13 kJ/mol (12%), and misses the marks that were set beforehand. Its changes between like molecules are 52% off, and 23 of the 27 clear ones have the right sign. The other methods' mean errors are PBE0-D3(BJ) 14% (a miss), r²SCAN-D4 17% (a miss), ωB97M(2) 27% (a miss), CCSD(T) 9.9% on 18. CCSD(T)'s leaves out 2 cases with a free Cu atom or opposed spins, withheld by a rule made after this check showed that such values can be far off.", "check_of_the_search": "Of 139 random reactions that were searched again, with 2.5 times the effort and other random starts, 0 of 263 species and 2 of 32 saddles came out over 4 kJ/mol lower. The largest fall in a barrier was 41 kJ/mol (13%). The reaction enthalpies moved by a mean of 0.1 kJ/mol (0.04%). That leaves out 1 whose repeat hadn't ended.", "products_less_reactants": {"enthalpy_at_298_K_kJ_per_mol": {"ωB97M-V": 79.3, "PBE0-D3(BJ)": 76.4, "r²SCAN-D4": 79.2, "ωB97M(2)": 81.7, "CCSD(T)": 79.7}, "agreement": "The 5 values agree on its sign. They span 5 kJ/mol, or 7% of ωB97M-V's.", "its_parts_kJ_per_mol": {"ωB97M-V electronic energy": 85.5, "spin–orbit shift": -0.6, "PBE0-D3(BJ) zero-point energy": -3.4, "heating to 298 K": -2.3}, "PBE0-D3(BJ)_entropy_at_298_K_J_per_mol_K": 131, "ωB97M-V_Gibbs_energy_at_1_bar_kJ_per_mol": {"298 K": 40, "500 K": 11, "700 K": -18}, "D3(BJ)_dispersion's_part_of_PBE0's_value_kJ_per_mol": 9.1}, "the_broken_bond_in_PBE0-D3(BJ)": {"ligand": "NCMe", "distances_Å": {"In–N": 2.304}, "bond_order": 0.35, "relaxed_force_constant_N_per_m": 70, "ligand's_intrinsic_charge_e": 0.22, "ligand's_Bader_charge_e": 0.09, "electronic_energy_to_part_the_unrelaxed_fragments_kJ_per_mol": 95, "their_relaxation_afterwards_kJ_per_mol": {"the rest": -12, "the ligand": 0}}, "ceilings_on_the_rate": {"method": "A rough ceiling, as no path was searched: the equilibrium constant, times the rate at which the two products would rejoin if every collision of hard spheres 5 Å across did so, and at most kT/h. A barrier to rejoining, a change of spin or the need to line up makes the real rate lower, perhaps by powers of ten. It's the forward rate alone, in the high-pressure limit, so a small molecule at a reactor's pressure can be far slower, and a surface far faster. The rates aren't checked against measurements, and an error of 10 kJ/mol changes one 8-fold at 300 °C. The methods share their entropies, whose error can be tenfold too, and isn't in the spread.", "200 °C": {"log10_of_the_rate_per_s": {"ωB97M-V": 8.1, "PBE0-D3(BJ)": 8.5, "r²SCAN-D4": 8.2, "ωB97M(2)": 7.9, "CCSD(T)": 8.1}, "spread_across_methods_in_powers_of_ten": 0.6, "in_ωB97M-V": {"set_by": "the products' parting", "ΔH_kJ_per_mol": 77, "log10_of_the_prefactor_of_exp(−ΔH/RT)_per_s": 16.6}}, "300 °C": {"log10_of_the_rate_per_s": {"ωB97M-V": 9.7, "PBE0-D3(BJ)": 10.0, "r²SCAN-D4": 9.7, "ωB97M(2)": 9.5, "CCSD(T)": 9.7}, "spread_across_methods_in_powers_of_ten": 0.5, "in_ωB97M-V": {"set_by": "the products' parting", "ΔH_kJ_per_mol": 75, "log10_of_the_prefactor_of_exp(−ΔH/RT)_per_s": 16.5}}, "400 °C": {"log10_of_the_rate_per_s": {"ωB97M-V": 10.8, "PBE0-D3(BJ)": 11.0, "r²SCAN-D4": 10.8, "ωB97M(2)": 10.6, "CCSD(T)": 10.8}, "spread_across_methods_in_powers_of_ten": 0.4, "in_ωB97M-V": {"set_by": "the products' parting", "ΔH_kJ_per_mol": 73, "log10_of_the_prefactor_of_exp(−ΔH/RT)_per_s": 16.5}}}, "species": [{"species": "InBr3(NCMe)", "name": "(acetonitrile)tribromoindium", "formula": "C2H3Br3InN", "spin": "singlet", "starts_relaxed": {"by the learned potential": 40, "by DFT, until clearly higher": 1}, "in_PBE0-D3(BJ)": {"bonds_to_the_centre": [{"ligand": "Br", "count": 3, "distances_Å": {"In–Br": 2.466}, "bond_order": 0.89, "relaxed_force_constant_N_per_m": 172, "ligand's_intrinsic_charge_e": -0.34}, {"ligand": "NCMe", "count": 1, "distances_Å": {"In–N": 2.304}, "bond_order": 0.35, "relaxed_force_constant_N_per_m": 70, "ligand's_intrinsic_charge_e": 0.22}], "angles_degrees": {"Br–In–Br": [118], "Br–In–N": [98, 99]}, "centre's_charge_e": {"intrinsic": 0.8, "Bader": 1.53}, "dipole_moment_D": 9.12, "highest_filled_level_eV": -7.83, "orbital_gap_eV": 6.14, "zero_point_energy_kJ_per_mol": 128.4, "entropy_at_298_K_J_per_mol_K": 476, "strongest_harmonic_infrared_bands_[cm⁻¹,km/mol]": [[131, 14], [194, 21], [269, 96], [1454, 28], [2435, 126]], "atoms_Å": "In 0.000 0.000 0.000; Br 0.350 -2.007 1.389; Br -2.249 1.010 -0.017; Br 1.931 1.483 -0.392; C -0.145 -2.164 -4.381; C -0.104 -1.526 -3.089; N -0.073 -1.020 -2.065; H -1.137 -2.041 -4.817; H 0.072 -3.227 -4.270; H 0.598 -1.709 -5.036"}}, {"species": "InBr3", "name": "indium tribromide", "formula": "Br3In", "spin": "singlet", "starts_relaxed": {"by the learned potential": 16, "by DFT, until clearly higher": 3}, "in_PBE0-D3(BJ)": {"bonds_to_the_centre": [{"ligand": "Br", "count": 3, "distances_Å": {"In–Br": 2.436}, "bond_order": 0.98, "relaxed_force_constant_N_per_m": 194, "ligand's_intrinsic_charge_e": -0.27}], "angles_degrees": {"Br–In–Br": [120]}, "centre's_charge_e": {"intrinsic": 0.81, "Bader": 1.43}, "dipole_moment_D": 0.01, "highest_filled_level_eV": -8.71, "orbital_gap_eV": 5.73, "zero_point_energy_kJ_per_mol": 5.9, "entropy_at_298_K_J_per_mol_K": 365, "strongest_harmonic_infrared_bands_[cm⁻¹,km/mol]": [[285, 93]], "atoms_Å": "In 0.000 0.000 0.000; Br 0.646 -1.495 -1.812; Br -0.033 2.409 -0.359; Br -0.618 -0.919 2.170"}}, {"species": "MeCN", "name": "acetonitrile", "formula": "C2H3N", "smiles": "CC#N", "spin": "singlet"}], "run_times": ["search over shapes, conformers and spins, with the learned potential OrbMol-v2, 3 runs (4 to 10 atoms): 12 to 73 s each on 4 vCPUs (AMD EPYC).", "PBE0-D3(BJ) relaxations and vibrations, in the DFT code (10 atoms): 602 s on 8 vCPUs (AMD EPYC).", "single points in four functionals, with PBE0's charges and bond orders, in the DFT code (10 atoms): 165 s on 8 vCPUs (AMD EPYC).", "PBE0-D3(BJ) relaxations and vibrations, in the DFT code, 2 runs (4 to 6 atoms): 22 to 284 s each on 4 vCPUs (AMD EPYC).", "single points in four functionals, with PBE0's charges and bond orders, in the DFT code, 2 runs (4 to 6 atoms): 14 to 57 s each on 4 vCPUs (AMD EPYC).", "PBE0 single points without and with spin–orbit coupling, in the DFT code, 3 runs (4 to 10 atoms): 4 to 30 s each on 4 vCPUs (AMD EPYC).", "CCSD(T) in a triple-zeta basis, and MP2 in a quadruple-zeta one, in the DFT code, 2 runs (4 to 10 atoms): 29 to 273 s each on 16 vCPUs (AMD EPYC, Intel Xeon).", "CCSD(T) in a triple-zeta basis, and MP2 in a quadruple-zeta one, in the DFT code (6 atoms): 6 s on 4 vCPUs (AMD EPYC).", "PBE0-D3(BJ) single points of the two unrelaxed fragments, in the DFT code (4 atoms): 25 s on 4 vCPUs (AMD EPYC)."]}